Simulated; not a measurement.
{"formula": "Li2Ba2CeO5", "space_group": "C2/m", "property": "elastic stiffness", "method": {"name": "r²SCAN, from the stresses under strains of about 1% with the atoms relaxed, at 0 K", "program": "dft", "known_error": "In our tests of r²SCAN on semiconductors and insulators without moments, the bulk modulus was typically 6% from the measured one (167 crystals), and the shear modulus 4%, mostly too high (57)."}, "notes": ["The constants are the independent ones, in Voigt's notation, with x along a and y in the plane of a and b.", "The first three moduli are a polycrystal's, as Hill's means of Reuss's and Voigt's bounds, and they give the sound speeds and the Debye temperature. The hydrostatic bulk modulus is a single crystal's, in the limit of zero pressure. The minimum conductivity is Cahill's estimate of what vibrations alone would carry in the same solid fully disordered, at high temperature, and isn't the crystal's.", "An elastically stable crystal can still have unstable vibrations.", "The remaining notes are on the crystal's structure and ground state.", "The gap in r²SCAN is typically 20 to 30% too narrow, by our tests."], "structure": {"cell": {"a": 11.68, "b": 3.605, "c": 8.012, "beta": 116.83}, "sites": [["Li", "4i", 0.4412, 0, 0.6779], ["Ba", "4i", 0.1744, 0, 0.7003], ["Ce", "2a", 0, 0, 0], ["O", "2d", 0, 0.5, 0.5], ["O", "4i", 0.1368, 0, 0.2962], ["O", "4i", 0.403, 0, 0.0675]], "relaxed_in": "r²SCAN", "starting_structure": "a calculated one, made by putting other elements into a structure from the Materials Project or the Crystallography Open Database and relaxing it with the learned potential PET-OMat"}, "values": {"bulk_modulus_GPa": 80.8, "shear_modulus_GPa": 43.3, "young_modulus_GPa": 110, "poisson_ratio": 0.27, "elastically_stable": true, "elastic_constants_GPa": {"C11": 126, "C12": 46.5, "C13": 53.9, "C22": 184, "C23": 55.4, "C33": 116, "C44": 50.7, "C55": 46.9, "C66": 36.1, "C15": 3.8, "C25": 7.6, "C35": -5.7, "C46": 5.6}, "density_g_per_cm3": 5.61, "hydrostatic_bulk_modulus_GPa": 79.6, "bulk_modulus_bounds_GPa": [79.6, 82.0], "shear_modulus_bounds_GPa": [41.9, 44.8], "universal_anisotropy_index": 0.37, "bulk_over_shear_modulus": 1.86, "young_moduli_along_x_y_z_GPa": [97.9, 151, 83.8], "linear_compressibilities_along_x_y_z_per_TPa": [4.75, 2.71, 5.11], "longitudinal_sound_speed_km_per_s": 4.97, "transverse_sound_speed_km_per_s": 2.78, "mean_sound_speed_km_per_s": 3.09, "debye_temperature_K": 373, "minimum_lattice_thermal_conductivity_W_per_m_K": 0.96}, "ground_state": {"method": "r²SCAN", "program": "dft", "energy_above_hull_meV_per_atom": 1, "magnetic_order": "none"}, "run_times": {"this_property": ["r²SCAN relaxation in a fixed cell for the elastic constants, 9 runs (10 atoms, 120 k-points): from 5 s (1 step) to 22 s (5 steps) on 16 vCPUs, summing to 1.9 min."]}}